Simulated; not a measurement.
{"formula": "Cs3Pb4F12", "space_group": "Im-3m", "property": "relaxed structure and formation energy", "method": {"name": "r²SCAN", "program": "dft", "known_error": "On oxides and halides in our tests, it missed measured formation enthalpies by 0.07 eV per atom and volumes by 1% on average. Its competing phases and elements may have used any of our builds. Put on one zero, their energies agreed within 0.13 meV per atom in nine of ten, but about one magnetic run in fifty ended in another state."}, "notes": ["A learned potential took the relaxation's first steps, and DFT finished it. No distortion of lower symmetry was looked for, except any that an order of spins or orbitals brings, so the crystal may be unstable against one.", "The values with spin–orbit coupling rest on a further run, with no atom moved. All the others leave it out. In our tests on four compounds of Pb, formation energies lay 0.12 eV per atom below measured enthalpies on average without the coupling, and 0.03 below with it.", "The hull is built from a list of measured and predicted phases of these elements, in the same method. Most of those were relaxed by a learned potential and then loosely by DFT, which in a few left the potential's cell as it was.", "Without spin–orbit coupling, which lowers free atoms of Tl, Pb, Bi and Po, the cohesive energy is too high.", "The states at the Fermi level are averaged over about 0.1 eV.", "The formation energy is relative to bcc Cs, fcc Pb and F₂ molecules."], "caution": "Some of these results are doubtful; see the notes after them.", "values": {"formation_energy_eV_per_atom": -2.615, "energy_above_hull_meV_per_atom": 46, "cohesive_energy_eV_per_atom": 3.87, "band_gap_eV": 0.0, "states_at_fermi_level_per_eV_per_atom": 0.15, "unenhanced_sommerfeld_coefficient_mJ_per_K2_per_mol_of_atoms": 0.36, "density_g_per_cm3": 5.65, "volume_Å3_per_atom": 22.52, "magnetic_order": "none", "formation_energy_with_spin_orbit_eV_per_atom": -2.539, "band_gap_with_spin_orbit_eV": 0.0, "states_at_fermi_level_with_spin_orbit_per_eV_per_atom": 0.15, "dimensions_of_bonding": 3, "is_polar": false, "nearest_neighbours_Å": {"Pb–F": 2.38, "Cs–F": 3.2}, "neighbours": {"Cs": "12 F (4 at 3.20 and 8 at 3.36 Å) [CsF₁₂ cuboctahedron]", "Pb": "6 F at 2.38 Å [PbF₆ octahedron, angles 85 to 95°]", "F": "2 Pb at 2.38 Å (173° apart) and 3 Cs (1 at 3.20 and 2 at 3.36 Å)"}, "lowest_mixture_of_other_formulas": [{"formula": "CsPbF3", "space_group": "Pnma", "share_of_atoms": 0.526, "formation_energy_eV_per_atom": -2.709, "structure_is_by_analogy": true}, {"formula": "PbF2", "space_group": "Fm-3m", "share_of_atoms": 0.237, "formation_energy_eV_per_atom": -2.557, "structure_is_from": "the Materials Project"}, {"formula": "Cs2PbF6", "space_group": "P-3m1", "share_of_atoms": 0.237, "formation_energy_eV_per_atom": -2.656, "structure_is_by_analogy": true}], "energy_above_that_mixture_meV_per_atom": 46}, "structure": {"cell": {"a": 9.494}, "sites": [["Cs", "6b", 0, 0.5, 0.5], ["Pb", "8c", 0.25, 0.25, 0.25], ["F", "24h", 0, 0.2615, 0.2615]], "relaxed_in": "r²SCAN", "before_relaxation": {"source": "a calculated one from the Alexandria database", "space_group": "Im-3", "cell": {"a": 9.617}, "sites": [["Cs", "6b", 0, 0.5, 0.5], ["Pb", "8c", 0.25, 0.25, 0.25], ["F", "24g", 0, 0.2546, 0.2669]]}}, "notes_on_the_results": {"notes": ["The crystal's relaxation began in space group Im-3 with 19 atoms in the primitive cell, and ended within 0.03 Å of the higher symmetry of space group Im-3m.", "Through its 6 F, Pb shares corners with 6 Pb (Pb–F–Pb 173°). That count leaves out Cs.", "The CsPbF₃ in the mixture lies 12 meV per atom below a measured form, which is in space group Pm-3m (COD 1525673).", "Another structure of this formula, one from Alexandria in space group Im-3, is level with the crystal, and has nearly the same volume.", "No moments survive from a start with parallel spins.", "In our runs, under 1% of the halogen-rich crystals that began from a measured structure were metals without moments. So the real crystal may distort, split its valences or take moments, and have a gap, though HSE06 seldom opened one in such a metal's own structure."]}, "run_times": {"relaxation_and_ground_state": ["The learned potential PET-MAD, first guess at the structure, which DFT may not use (19 atoms): 13 s on 4 vCPUs (AMD EPYC).", "r²SCAN single point, 3 runs (19 atoms): from 6 s (4×4×4 k-mesh, light settings) to 26 s (3×3×3 k-mesh, spin-polarised) on 4 vCPUs (Intel Xeon), summing to 41 s.", "r²SCAN relaxation, 2 runs (19 atoms): 14 s (5×5×5 k-mesh, 8 steps) and 15 s (6×6×6 k-mesh, 2 steps) on 16 vCPUs (Intel Xeon).", "r²SCAN single point with band energies (19 atoms, 5×5×5 k-mesh, bands at 35 k-points): 9 s on 16 vCPUs (Intel Xeon).", "r²SCAN single point with density of states (19 atoms, 4×4×4 k-mesh, 8×8×8 k-mesh for the density of states): 14 s on 16 vCPUs (Intel Xeon).", "r²SCAN+SOC single point with density of states (19 atoms, 4×4×4 k-mesh, 8×8×8 k-mesh for the density of states): 36 s on 16 vCPUs (Intel Xeon).", "Together these used 27 vCPU-minutes."]}}